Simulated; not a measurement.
{"formula": "ZrTaNbIr", "space_group": "F-43m", "property": "optical response and colour of a metal", "method": {"name": "r²SCAN", "program": "dft", "known_error": "In our tests on 21 metals, its reflectance near 633 nm missed the measured one by 4 percentage points in the median, but by 19 to 28 in copper, TiN and AuAl₂, and in an earlier test by 38 in VN."}, "notes": ["The spectrum is that of independent particles, without local fields or spin–orbit coupling. The free electrons' damping isn't calculated, but taken as 0.1 eV. The transitions between bands are smeared by 0.1 eV, and their lifetimes, which would smooth peaks and dips, are left out.", "A reflectance is a flat surface's at normal incidence, and the colour is that of its mirror reflection in daylight. They and ε are means over polarisations. The film is free-standing and has that mean ε, and the sunlight is AM1.5G. The sphere is far smaller than the wavelength, and a value for a range is a mean over photon energy. The dip is the lowest clear local minimum from 390 to 750 nm, and its place is only rough.", "The lowest plasmon is taken as the first energy at which ε₁ rises through zero with an ε₂ under 2, or under 5 if that zero is sharp. The strongest peak of energy loss can lie far higher. Over 8 eV ε₁ often grazes zero, so the plasmon can be many eV wide, and another zero could have counted. Its energy hasn't been tested against measurement."], "structure": {"cell": {"a": 6.535}, "sites": [["Zr", "4a", 0, 0, 0], ["Ta", "4b", 0.5, 0.5, 0.5], ["Nb", "4c", 0.25, 0.25, 0.25], ["Ir", "4d", 0.75, 0.75, 0.75]], "relaxed_in": "r²SCAN", "starting_structure": "a calculated one from the Alexandria database"}, "values": {"unscreened_plasma_energy_of_free_electrons_eV": 4.78, "lowest_plasmon_eV": 14.33, "interband_onset_eV": null, "reflectance_percent": {"450 nm": 62, "550 nm": 60, "633 nm": 57, "650 nm": 59}, "permittivity_at_633_nm": {"ε1": -0.69, "ε2": 24}, "dip_in_reflectance": {"wavelength_nm": 620, "reflectance_percent": 57}, "interband_ε2": {"0.5 eV": 80, "0.75 eV": 66, "1 eV": 53, "1.25 eV": 61, "1.5 eV": 42, "2 eV": 25, "3 eV": 19, "5 eV": 13}, "plasmonic_quality_−ε1/ε2_at_633_nm": 0.03, "colour_CIELAB": {"L*": 81, "a*": -1, "b*": -2, "C*": 2}, "sunlight_absorbed_by_an_opaque_piece_percent": 34, "daylight_through_a_10_nm_film_percent": 15, "absorption_of_a_small_sphere_in_water_um2_per_um3": {"400 to 700 nm": 11, "700 to 1350 nm": 3.2}, "mean_interband_ε2_from_800_to_2500_nm": 60}, "ground_state": {"method": "r²SCAN", "program": "dft", "energy_above_hull_meV_per_atom": 104, "magnetic_order": "none"}, "notes_on_the_results": {"notes": ["The mean ε₁ first rises through zero at 1.03 eV, but with an ε₂ of 54 that is too damped to count as a plasmon. The lowest zero that is sharp, or has little loss, is the plasmon at 14.33 eV.", "The mean ε₂ of the transitions between bands is already over 1 at 0.3 eV, the lowest energy that is looked at, so no onset is given. A clear window, in which it stays under 1 just above the plasmon, is looked for only where the plasmon lies under 5 eV.", "The absorption of a small sphere of it in water has no strong, clear peak between 0.5 and 5 eV, but rises to 40 μm² per μm³ by 5 eV. The sphere's plasmon needs ε₁ near −3.5 and a small ε₂."]}, "run_times": {"this_property": ["r²SCAN single point with independent-particle optics (4 atoms, 1,024 k-points, 70 bands, k·p interpolation between the k-points): 32 s on 4 vCPUs (Intel Xeon)."]}}